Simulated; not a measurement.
{"formula": "Na2PdF4", "space_group": "P2_1/c", "property": "quasiparticle band gap", "method": {"name": "G₀W₀ from r²SCAN, without phonons or spin–orbit coupling, but for the values that name the coupling", "program": "dft", "known_error": "In our tests on nine compounds of Fe, Co, Ni, Ru or Pt without moments, whose gaps are under 3 eV, G₀W₀ from r²SCAN missed the measured gap by 0.25 eV on average, and was usually too wide."}, "notes": ["For the gap with spin–orbit coupling, each band edge is moved as the coupling moves it in r²SCAN.", "Excitons absorb light below this gap: in our calculations on halides by 0.1 eV in a network with a narrow gap, as in PbI₂, and by 0.5 to 2.3 eV where the gap is wide or the complexes are separate, as in NaCl, LiF and Cs₂TiBr₆.", "The DFT code gives the quasiparticle levels, and our own scripts extrapolate them in plane waves and k-points and interpolate them onto a denser mesh of k-points.", "Coordinates of k are in the reciprocal axes of the conventional cell."], "caution": "Some of these results are doubtful; see the notes after them.", "values": {"band_gap_eV": 5.39, "gap_type": "indirect, but nearly direct", "valence_top_at": "zone-boundary point k = (0.5, 0, 0)", "conduction_bottom_at": "zone-boundary point k = (0, 0.5, 0)", "least_direct_gap_eV": 5.45, "least_direct_gap_at": "zone-boundary point k = (0.5, 0.5, 0)", "numerical_error_eV": 0.07, "quasiparticle_weight_at_valence_top": 0.79, "quasiparticle_weight_at_conduction_bottom": 0.78, "gap_between_the_same_states_in_r²SCAN_eV": 1.75, "gap_between_the_same_states_with_bare_exchange_eV": 13.1, "band_gap_with_spin_orbit_eV": 5.35, "least_direct_gap_with_spin_orbit_eV": 5.41}, "structure": {"cell": {"a": 3.396, "b": 5.581, "c": 9.929, "beta": 93.99}, "sites": [["Na", "4e", 0.2795, 0.0437, 0.3488], ["Pd", "2a", 0, 0, 0], ["F", "4e", 0.2153, 0.1942, 0.5738], ["F", "4e", 0.2166, 0.6796, 0.661]], "relaxed_in": "r²SCAN", "starting_structure": "a calculated one from the Materials Project"}, "ground_state": {"method": "r²SCAN", "program": "dft", "energy_above_hull_meV_per_atom": 0, "band_gap_eV": 1.75, "magnetic_order": "none"}, "notes_on_the_results": {"notes": ["On 30 k-points, with the screening and the empty bands cut off at 100 eV, G₀W₀'s gap is an unconverged 5.28 eV. Extrapolating the mesh, from 18 and 30 points, changes that by −0.03 eV. Extrapolating the basis, by runs with harder PAW files and cutoffs of up to 260 eV on a coarser mesh, and by a remainder that is fitted to higher cutoffs in small cells, changes it by +0.14 eV. An edge lies between the mesh's points, where the correction is interpolated. The numerical error is about ±0.07 eV, mostly from the basis.", "G₀W₀ more than doubles r²SCAN's gap, so it depends more than usual on that start. In our tests on 14 such crystals, a start from HSE06 gave 0.1 to 1.3 eV more, with a median of 0.45."]}, "run_times": {"this_property": ["G₀W₀@r²SCAN quasiparticle energies with their ground state, 4 runs (14 atoms): from 17 s (6 k-points, 490 bands, 100 eV screening cutoff) to 75 s (6 k-points, 968 bands, 165 eV screening cutoff) on 4 vCPUs (Intel Xeon), summing to 2.8 min.", "G₀W₀@r²SCAN quasiparticle energies with their ground state, 2 runs (14 atoms): 9 s (30 k-points, 490 bands, 100 eV screening cutoff) and 43 s (6 k-points, 1,851 bands, 260 eV screening cutoff) on 16 vCPUs.", "r²SCAN single point with band energies, 2 runs (14 atoms, 48 k-points): 12 s (bands at 2 k-points) and 14 s (bands at 16 k-points) on 4 vCPUs (Intel Xeon).", "r²SCAN+SOC single point with band energies (14 atoms, 48 k-points, with a search for the band edges over many further k-points): 17 s on 16 vCPUs (Intel Xeon).", "Together these used 31 vCPU-minutes."]}}